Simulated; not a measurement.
{"series": "exchange with a surface group, as the reaction changes (crystal: Si; face: (001)-2×1; cover of the other sites: Cl; strain: strained by −1.5% in its plane; at a surface Si atom)", "what_changes": "the reaction", "about": "These values are gathered from the members' own records, and the series may have further members that aren't given here. A pair of members is compared in the methods that have both. The methods disagree on it if two put it in opposite orders, each by more than any stated margin, and it's otherwise too close to tell if one is within that margin. Signs are counted likewise. A percentage is null where the mean size is within the margin. Agreement between methods doesn't show that they're right.", "quantities": [{"quantity": "the barrier from the lowest earlier minimum on the surface to the saddle, in eV", "methods_and_checks": ["Plane-wave PAW DFT on slabs in the DFT code, with no zero-point terms. A learned potential proposed the structures, r²SCAN+rVV10 converged them, and any other method is a single point on those. This sort of step hasn't been checked against measurements. Where 17 of our saddles' energies from the gas were set against experiments, mostly for small molecules on silicon and metals, r²SCAN+rVV10 was off by 0.38 eV on average (70% of their mean size), and too low in 16. On the same structures the error was 0.30 eV (55%) in rev-vdW-DF2, 0.28 eV (51%) in RPBE. RPBE has no dispersion term, so can put a state that dispersion binds, as it does a large adsorbed molecule, far too high. The methods' agreement is therefore also counted without it. A value “on a cluster” is a hybrid's on the slab, corrected to the named method on a cluster that is cut from it, and so isn't independent of that hybrid's."], "members": [{"member": "GeH₄(g) + Cl* → H* + GeH₃Cl(g)", "note": "Its own record lists a doubt.", "r²SCAN+rVV10": 1.7, "CCSD(T) on a cluster": 1.85, "HSE06-D3(BJ)": 1.65, "rev-vdW-DF2": 1.58, "RPBE": 2.18, "ωB97M-V": 1.76}, {"member": "H₂(g) + Cl* → H* + HCl(g)", "r²SCAN+rVV10": 2.05, "CCSD(T) on a cluster": 2.24, "HSE06-D3(BJ)": 2.05, "rev-vdW-DF2": 2.0, "RPBE": 2.39, "ωB97M-V": 2.16}, {"member": "SiH₄(g) + Cl* → H* + SiH₃Cl(g)", "note": "Its own record lists a doubt.", "r²SCAN+rVV10": 1.62, "CCSD(T) on a cluster": 1.78, "HSE06-D3(BJ)": 1.58, "rev-vdW-DF2": 1.55, "RPBE": 2.13, "ωB97M-V": 1.71}], "agreement": {"margin": 0.03, "all methods but CCSD(T) on a cluster and RPBE": {"on_each_member's_sign": {"agree": 3, "disagree": 0}, "on_each_pair's_order": {"agree": 2, "disagree": 0, "too_close_to_tell": 1}}, "all methods": {"on_each_member's_sign": {"agree": 3, "disagree": 0}, "on_each_pair's_order": {"agree": 2, "disagree": 0, "too_close_to_tell": 1}}, "HSE06-D3(BJ) against r²SCAN+rVV10": {"on_each_member's_sign": {"agree": 3, "disagree": 0}, "on_each_pair's_order": {"agree": 3, "disagree": 0}, "mean_difference": -0.03, "mean_absolute_difference_as_percent_of_the_mean_size": 1.7, "mean_absolute_difference_in_changes_between_members_as_percent_of_their_mean_size": 11.6}, "rev-vdW-DF2 against r²SCAN+rVV10": {"on_each_member's_sign": {"agree": 3, "disagree": 0}, "on_each_pair's_order": {"agree": 2, "disagree": 0, "too_close_to_tell": 1}, "mean_difference": -0.08, "mean_absolute_difference_as_percent_of_the_mean_size": 4.5, "mean_absolute_difference_in_changes_between_members_as_percent_of_their_mean_size": 16.3}, "ωB97M-V against r²SCAN+rVV10": {"on_each_member's_sign": {"agree": 3, "disagree": 0}, "on_each_pair's_order": {"agree": 3, "disagree": 0}, "mean_difference": 0.0867, "mean_absolute_difference_as_percent_of_the_mean_size": 4.8, "mean_absolute_difference_in_changes_between_members_as_percent_of_their_mean_size": 11.6}, "CCSD(T) on a cluster against r²SCAN+rVV10": {"on_each_member's_sign": {"agree": 3, "disagree": 0}, "on_each_pair's_order": {"agree": 3, "disagree": 0}, "mean_difference": 0.167, "mean_absolute_difference_as_percent_of_the_mean_size": 9.3, "mean_absolute_difference_in_changes_between_members_as_percent_of_their_mean_size": 9.3}, "RPBE against r²SCAN+rVV10": {"on_each_member's_sign": {"agree": 3, "disagree": 0}, "on_each_pair's_order": {"agree": 3, "disagree": 0}, "mean_difference": 0.443, "mean_absolute_difference_as_percent_of_the_mean_size": 24.8, "mean_absolute_difference_in_changes_between_members_as_percent_of_their_mean_size": 39.5}}}, {"quantity": "the largest rise on the whole way from the reactants to the products, any desorption included, in eV", "methods_and_checks": ["Plane-wave PAW DFT on slabs in the DFT code, with no zero-point terms. A learned potential proposed the structures, r²SCAN+rVV10 converged them, and any other method is a single point on those. This sort of step hasn't been checked against measurements. Where 17 of our saddles' energies from the gas were set against experiments, mostly for small molecules on silicon and metals, r²SCAN+rVV10 was off by 0.38 eV on average (70% of their mean size), and too low in 16. On the same structures the error was 0.30 eV (55%) in rev-vdW-DF2, 0.28 eV (51%) in RPBE. RPBE has no dispersion term, so can put a state that dispersion binds, as it does a large adsorbed molecule, far too high. The methods' agreement is therefore also counted without it. A value “on a cluster” is a hybrid's on the slab, corrected to the named method on a cluster that is cut from it, and so isn't independent of that hybrid's."], "members": [{"member": "GeH₄(g) + Cl* → H* + GeH₃Cl(g)", "note": "Its own record lists a doubt.", "r²SCAN+rVV10": 1.7, "CCSD(T) on a cluster": 1.85, "HSE06-D3(BJ)": 1.65, "rev-vdW-DF2": 1.58, "RPBE": 2.25, "ωB97M-V": 1.76}, {"member": "H₂(g) + Cl* → H* + HCl(g)", "r²SCAN+rVV10": 2.05, "CCSD(T) on a cluster": 2.24, "HSE06-D3(BJ)": 2.05, "rev-vdW-DF2": 2.0, "RPBE": 2.39, "ωB97M-V": 2.16}, {"member": "SiH₄(g) + Cl* → H* + SiH₃Cl(g)", "note": "Its own record lists a doubt.", "r²SCAN+rVV10": 1.62, "CCSD(T) on a cluster": 1.78, "HSE06-D3(BJ)": 1.58, "rev-vdW-DF2": 1.55, "RPBE": 2.19, "ωB97M-V": 1.71}], "agreement": {"margin": 0.03, "all methods but CCSD(T) on a cluster and RPBE": {"on_each_member's_sign": {"agree": 3, "disagree": 0}, "on_each_pair's_order": {"agree": 2, "disagree": 0, "too_close_to_tell": 1}}, "all methods": {"on_each_member's_sign": {"agree": 3, "disagree": 0}, "on_each_pair's_order": {"agree": 2, "disagree": 0, "too_close_to_tell": 1}}, "HSE06-D3(BJ) against r²SCAN+rVV10": {"on_each_member's_sign": {"agree": 3, "disagree": 0}, "on_each_pair's_order": {"agree": 3, "disagree": 0}, "mean_difference": -0.03, "mean_absolute_difference_as_percent_of_the_mean_size": 1.7, "mean_absolute_difference_in_changes_between_members_as_percent_of_their_mean_size": 11.6}, "rev-vdW-DF2 against r²SCAN+rVV10": {"on_each_member's_sign": {"agree": 3, "disagree": 0}, "on_each_pair's_order": {"agree": 2, "disagree": 0, "too_close_to_tell": 1}, "mean_difference": -0.08, "mean_absolute_difference_as_percent_of_the_mean_size": 4.5, "mean_absolute_difference_in_changes_between_members_as_percent_of_their_mean_size": 16.3}, "ωB97M-V against r²SCAN+rVV10": {"on_each_member's_sign": {"agree": 3, "disagree": 0}, "on_each_pair's_order": {"agree": 3, "disagree": 0}, "mean_difference": 0.0867, "mean_absolute_difference_as_percent_of_the_mean_size": 4.8, "mean_absolute_difference_in_changes_between_members_as_percent_of_their_mean_size": 11.6}, "CCSD(T) on a cluster against r²SCAN+rVV10": {"on_each_member's_sign": {"agree": 3, "disagree": 0}, "on_each_pair's_order": {"agree": 3, "disagree": 0}, "mean_difference": 0.167, "mean_absolute_difference_as_percent_of_the_mean_size": 9.3, "mean_absolute_difference_in_changes_between_members_as_percent_of_their_mean_size": 9.3}, "RPBE against r²SCAN+rVV10": {"on_each_member's_sign": {"agree": 3, "disagree": 0}, "on_each_pair's_order": {"agree": 3, "disagree": 0}, "mean_difference": 0.487, "mean_absolute_difference_as_percent_of_the_mean_size": 27.2, "mean_absolute_difference_in_changes_between_members_as_percent_of_their_mean_size": 53.5}}}, {"quantity": "the saddle's energy from the gas, in eV", "methods_and_checks": ["Plane-wave PAW DFT on slabs in the DFT code, with no zero-point terms. A learned potential proposed the structures, r²SCAN+rVV10 converged them, and any other method is a single point on those. This sort of step hasn't been checked against measurements. Where 17 of our saddles' energies from the gas were set against experiments, mostly for small molecules on silicon and metals, r²SCAN+rVV10 was off by 0.38 eV on average (70% of their mean size), and too low in 16. On the same structures the error was 0.30 eV (55%) in rev-vdW-DF2, 0.28 eV (51%) in RPBE. RPBE has no dispersion term, so can put a state that dispersion binds, as it does a large adsorbed molecule, far too high. The methods' agreement is therefore also counted without it. A value “on a cluster” is a hybrid's on the slab, corrected to the named method on a cluster that is cut from it, and so isn't independent of that hybrid's."], "members": [{"member": "GeH₄(g) + Cl* → H* + GeH₃Cl(g)", "note": "Its own record lists a doubt.", "r²SCAN+rVV10": 1.57, "CCSD(T) on a cluster": 1.69, "HSE06-D3(BJ)": 1.46, "rev-vdW-DF2": 1.45, "RPBE": 2.25, "ωB97M-V": 1.59}, {"member": "H₂(g) + Cl* → H* + HCl(g)", "r²SCAN+rVV10": 2.02, "CCSD(T) on a cluster": 2.2, "HSE06-D3(BJ)": 2.0, "rev-vdW-DF2": 1.97, "RPBE": 2.41, "ωB97M-V": 2.12}, {"member": "SiH₄(g) + Cl* → H* + SiH₃Cl(g)", "note": "Its own record lists a doubt.", "r²SCAN+rVV10": 1.49, "CCSD(T) on a cluster": 1.63, "HSE06-D3(BJ)": 1.4, "rev-vdW-DF2": 1.42, "RPBE": 2.19, "ωB97M-V": 1.56}], "agreement": {"margin": 0.03, "all methods but CCSD(T) on a cluster and RPBE": {"on_each_member's_sign": {"agree": 3, "disagree": 0}, "on_each_pair's_order": {"agree": 2, "disagree": 0, "too_close_to_tell": 1}}, "all methods": {"on_each_member's_sign": {"agree": 3, "disagree": 0}, "on_each_pair's_order": {"agree": 2, "disagree": 0, "too_close_to_tell": 1}}, "HSE06-D3(BJ) against r²SCAN+rVV10": {"on_each_member's_sign": {"agree": 3, "disagree": 0}, "on_each_pair's_order": {"agree": 3, "disagree": 0}, "mean_difference": -0.0733, "mean_absolute_difference_as_percent_of_the_mean_size": 4.3, "mean_absolute_difference_in_changes_between_members_as_percent_of_their_mean_size": 17.0}, "rev-vdW-DF2 against r²SCAN+rVV10": {"on_each_member's_sign": {"agree": 3, "disagree": 0}, "on_each_pair's_order": {"agree": 2, "disagree": 0, "too_close_to_tell": 1}, "mean_difference": -0.08, "mean_absolute_difference_as_percent_of_the_mean_size": 4.7, "mean_absolute_difference_in_changes_between_members_as_percent_of_their_mean_size": 13.2}, "ωB97M-V against r²SCAN+rVV10": {"on_each_member's_sign": {"agree": 3, "disagree": 0}, "on_each_pair's_order": {"agree": 2, "disagree": 0, "too_close_to_tell": 1}, "mean_difference": 0.0633, "mean_absolute_difference_as_percent_of_the_mean_size": 3.7, "mean_absolute_difference_in_changes_between_members_as_percent_of_their_mean_size": 15.1}, "CCSD(T) on a cluster against r²SCAN+rVV10": {"on_each_member's_sign": {"agree": 3, "disagree": 0}, "on_each_pair's_order": {"agree": 3, "disagree": 0}, "mean_difference": 0.147, "mean_absolute_difference_as_percent_of_the_mean_size": 8.7, "mean_absolute_difference_in_changes_between_members_as_percent_of_their_mean_size": 11.3}, "RPBE against r²SCAN+rVV10": {"on_each_member's_sign": {"agree": 3, "disagree": 0}, "on_each_pair's_order": {"agree": 3, "disagree": 0}, "mean_difference": 0.59, "mean_absolute_difference_as_percent_of_the_mean_size": 34.8, "mean_absolute_difference_in_changes_between_members_as_percent_of_their_mean_size": 58.5}}}, {"quantity": "the adsorption energy, in eV", "methods_and_checks": ["Plane-wave PAW DFT on slabs in the DFT code, with no zero-point terms. A learned potential proposed the structures, r²SCAN+rVV10 converged them, and any other method is a single point on those. This sort of step hasn't been checked against measurements. Where 17 of our saddles' energies from the gas were set against experiments, mostly for small molecules on silicon and metals, r²SCAN+rVV10 was off by 0.38 eV on average (70% of their mean size), and too low in 16. On the same structures the error was 0.30 eV (55%) in rev-vdW-DF2, 0.28 eV (51%) in RPBE. RPBE has no dispersion term, so can put a state that dispersion binds, as it does a large adsorbed molecule, far too high. The methods' agreement is therefore also counted without it. A value “on a cluster” is a hybrid's on the slab, corrected to the named method on a cluster that is cut from it, and so isn't independent of that hybrid's."], "members": [{"member": "GeH₄(g) + Cl* → H* + GeH₃Cl(g)", "note": "Its own record lists a doubt.", "r²SCAN+rVV10": -0.14, "CCSD(T) on a cluster": -0.16, "HSE06-D3(BJ)": -0.19, "rev-vdW-DF2": -0.13, "RPBE": 0.08, "ωB97M-V": -0.16}, {"member": "H₂(g) + Cl* → H* + HCl(g)", "r²SCAN+rVV10": -0.03, "CCSD(T) on a cluster": -0.04, "HSE06-D3(BJ)": -0.05, "rev-vdW-DF2": -0.04, "RPBE": 0.02, "ωB97M-V": -0.04}, {"member": "SiH₄(g) + Cl* → H* + SiH₃Cl(g)", "note": "Its own record lists a doubt.", "r²SCAN+rVV10": -0.13, "CCSD(T) on a cluster": -0.15, "HSE06-D3(BJ)": -0.18, "rev-vdW-DF2": -0.13, "RPBE": 0.06, "ωB97M-V": -0.15}], "agreement": {"margin": 0.03, "all methods but CCSD(T) on a cluster and RPBE": {"on_each_member's_sign": {"agree": 2, "disagree": 0, "too_close_to_tell": 1}, "on_each_pair's_order": {"agree": 2, "disagree": 0, "too_close_to_tell": 1}}, "all methods": {"on_each_member's_sign": {"agree": 0, "disagree": 2, "too_close_to_tell": 1}, "on_each_pair's_order": {"agree": 0, "disagree": 2, "too_close_to_tell": 1}}, "HSE06-D3(BJ) against r²SCAN+rVV10": {"on_each_member's_sign": {"agree": 2, "disagree": 0, "too_close_to_tell": 1}, "on_each_pair's_order": {"agree": 2, "disagree": 0, "too_close_to_tell": 1}, "mean_difference": -0.04, "mean_absolute_difference_as_percent_of_the_mean_size": 40.0, "mean_absolute_difference_in_changes_between_members_as_percent_of_their_mean_size": 27.3}, "rev-vdW-DF2 against r²SCAN+rVV10": {"on_each_member's_sign": {"agree": 2, "disagree": 0, "too_close_to_tell": 1}, "on_each_pair's_order": {"agree": 2, "disagree": 0, "too_close_to_tell": 1}, "mean_difference": 0.0, "mean_absolute_difference_as_percent_of_the_mean_size": 6.7, "mean_absolute_difference_in_changes_between_members_as_percent_of_their_mean_size": 18.2}, "ωB97M-V against r²SCAN+rVV10": {"on_each_member's_sign": {"agree": 2, "disagree": 0, "too_close_to_tell": 1}, "on_each_pair's_order": {"agree": 2, "disagree": 0, "too_close_to_tell": 1}, "mean_difference": -0.0167, "mean_absolute_difference_as_percent_of_the_mean_size": 16.7, "mean_absolute_difference_in_changes_between_members_as_percent_of_their_mean_size": 9.1}, "CCSD(T) on a cluster against r²SCAN+rVV10": {"on_each_member's_sign": {"agree": 2, "disagree": 0, "too_close_to_tell": 1}, "on_each_pair's_order": {"agree": 2, "disagree": 0, "too_close_to_tell": 1}, "mean_difference": -0.0167, "mean_absolute_difference_as_percent_of_the_mean_size": 16.7, "mean_absolute_difference_in_changes_between_members_as_percent_of_their_mean_size": 9.1}, "RPBE against r²SCAN+rVV10": {"on_each_member's_sign": {"agree": 0, "disagree": 2, "too_close_to_tell": 1}, "on_each_pair's_order": {"agree": 0, "disagree": 2, "too_close_to_tell": 1}, "mean_difference": 0.153, "mean_absolute_difference_as_percent_of_the_mean_size": 153.3, "mean_absolute_difference_in_changes_between_members_as_percent_of_their_mean_size": 154.5}}}, {"quantity": "the reaction energy, in eV", "methods_and_checks": ["Plane-wave PAW DFT on slabs in the DFT code, with no zero-point terms. A learned potential proposed the structures, r²SCAN+rVV10 converged them, and any other method is a single point on those. This sort of step hasn't been checked against measurements. Where 17 of our saddles' energies from the gas were set against experiments, mostly for small molecules on silicon and metals, r²SCAN+rVV10 was off by 0.38 eV on average (70% of their mean size), and too low in 16. On the same structures the error was 0.30 eV (55%) in rev-vdW-DF2, 0.28 eV (51%) in RPBE. RPBE has no dispersion term, so can put a state that dispersion binds, as it does a large adsorbed molecule, far too high. The methods' agreement is therefore also counted without it. A value “on a cluster” is a hybrid's on the slab, corrected to the named method on a cluster that is cut from it, and so isn't independent of that hybrid's."], "members": [{"member": "GeH₄(g) + Cl* → H* + GeH₃Cl(g)", "note": "Its own record lists a doubt.", "r²SCAN+rVV10": 0.24, "CCSD(T) on a cluster": 0.23, "HSE06-D3(BJ)": 0.26, "rev-vdW-DF2": 0.23, "RPBE": 0.0, "ωB97M-V": 0.23}, {"member": "H₂(g) + Cl* → H* + HCl(g)", "r²SCAN+rVV10": 0.76, "CCSD(T) on a cluster": 0.69, "HSE06-D3(BJ)": 0.73, "rev-vdW-DF2": 0.75, "RPBE": 0.46, "ωB97M-V": 0.71}, {"member": "SiH₄(g) + Cl* → H* + SiH₃Cl(g)", "note": "Its own record lists a doubt.", "r²SCAN+rVV10": -0.03, "CCSD(T) on a cluster": -0.04, "HSE06-D3(BJ)": 0.02, "rev-vdW-DF2": 0.0, "RPBE": -0.22, "ωB97M-V": -0.03}], "agreement": {"margin": 0.03, "all methods but CCSD(T) on a cluster and RPBE": {"on_each_member's_sign": {"agree": 2, "disagree": 0, "too_close_to_tell": 1}, "on_each_pair's_order": {"agree": 3, "disagree": 0}}, "all methods": {"on_each_member's_sign": {"agree": 1, "disagree": 0, "too_close_to_tell": 2}, "on_each_pair's_order": {"agree": 3, "disagree": 0}}, "HSE06-D3(BJ) against r²SCAN+rVV10": {"on_each_member's_sign": {"agree": 2, "disagree": 0, "too_close_to_tell": 1}, "on_each_pair's_order": {"agree": 3, "disagree": 0}, "mean_difference": 0.0133, "mean_absolute_difference_as_percent_of_the_mean_size": 9.7, "mean_absolute_difference_in_changes_between_members_as_percent_of_their_mean_size": 10.1}, "rev-vdW-DF2 against r²SCAN+rVV10": {"on_each_member's_sign": {"agree": 2, "disagree": 0, "too_close_to_tell": 1}, "on_each_pair's_order": {"agree": 3, "disagree": 0}, "mean_difference": 0.00333, "mean_absolute_difference_as_percent_of_the_mean_size": 4.9, "mean_absolute_difference_in_changes_between_members_as_percent_of_their_mean_size": 5.1}, "ωB97M-V against r²SCAN+rVV10": {"on_each_member's_sign": {"agree": 2, "disagree": 0, "too_close_to_tell": 1}, "on_each_pair's_order": {"agree": 3, "disagree": 0}, "mean_difference": -0.02, "mean_absolute_difference_as_percent_of_the_mean_size": 5.8, "mean_absolute_difference_in_changes_between_members_as_percent_of_their_mean_size": 6.3}, "CCSD(T) on a cluster against r²SCAN+rVV10": {"on_each_member's_sign": {"agree": 2, "disagree": 0, "too_close_to_tell": 1}, "on_each_pair's_order": {"agree": 3, "disagree": 0}, "mean_difference": -0.03, "mean_absolute_difference_as_percent_of_the_mean_size": 8.7, "mean_absolute_difference_in_changes_between_members_as_percent_of_their_mean_size": 7.6}, "RPBE against r²SCAN+rVV10": {"on_each_member's_sign": {"agree": 1, "disagree": 0, "too_close_to_tell": 2}, "on_each_pair's_order": {"agree": 3, "disagree": 0}, "mean_difference": -0.243, "mean_absolute_difference_as_percent_of_the_mean_size": 70.9, "mean_absolute_difference_in_changes_between_members_as_percent_of_their_mean_size": 13.9}}}]}